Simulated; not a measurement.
{"formula": "SrAg2MnCl6", "space_group": "R-3", "property": "effective masses", "method": {"name": "r²SCAN+U+rVV10 without spin–orbit coupling or phonons, as the bare bands' conductivity masses, averaged over each edge's carriers at 300 K", "program": "The DFT code and BoltzTraP2 26.3.1"}, "notes": ["A carrier's mass is the harmonic mean over directions.", "The distance to the next band is the least at one k-point, among the states within 0.1 eV of the edge.", "A density-of-states mass is that of one band with both spins which would hold as many carriers.", "Spin–orbit coupling splits a degenerate valence top, and can make the holes' density-of-states mass lighter.", "The moments are held in their order, which a real crystal may have lost at 300 K. Another order, even of nearly the same energy, can halve or double a heavy mass.", "These masses can depend strongly on the U, and with the same U two codes differed by a quarter in one of our tests. Real carriers in such a crystal may hop as small polarons, which are left out.", "Coordinates of k are in the reciprocal axes of the conventional cell.", "The remaining notes are on the crystal's structure and ground state.", "In our tests on five chlorides and bromides, the gap in r²SCAN with a U was up to 1.5 eV too narrow.", "r²SCAN+U+rVV10 can choose the wrong magnetic order, or give one to a crystal that really has none."], "caution": "Some of these results are doubtful; see the notes after them.", "structure": {"cell": {"a": 6.714, "c": 19.647}, "sites": [["Ag", "6c", 0, 0, 0.1864], ["Sr", "3a", 0, 0, 0], ["Mn", "3b", 0, 0, 0.5], ["Cl", "18f", 0.0157, 0.3666, 0.2414]], "relaxed_in": "r²SCAN+U+rVV10 (U = 1.7 eV on Mn)", "starting_structure": "a calculated one from the Alexandria database"}, "values": {"electron_mass_mₑ": 0.4, "electron_masses_by_direction_mₑ": {"in the ab plane": 0.39, "along c": 0.44}, "electron_density_of_states_mass_mₑ": 0.25, "effective_density_of_conduction_states_at_300_K_per_cm3": 3.2e+18, "conduction_bottom_at": "Γ", "distance_to_the_next_conduction_band_of_its_spin_eV": 2.01, "distance_to_the_conduction_bottom_of_the_other_spin_eV": 0.1, "hole_mass_mₑ": 7.1, "hole_masses_by_direction_mₑ": {"in the ab plane": 5.0, "along c": 36}, "hole_density_of_states_mass_mₑ": 8.6, "effective_density_of_valence_states_at_300_K_per_cm3": 6.4e+20, "valence_top_at": "zone-boundary point k = (0, 0, 1.5)", "distance_to_the_next_valence_band_of_its_spin_eV": 0.0, "distance_to_the_valence_top_of_the_other_spin_eV": 0.06}, "ground_state": {"method": "r²SCAN+U+rVV10", "program": "dft", "energy_above_hull_meV_per_atom": 50, "magnetic_order": "ferromagnetic", "kind_of_order_is_decided_in_this_method": false}, "notes_on_the_results": {"notes": ["Two bands of one spin meet at the valence top, to within 5 meV.", "The remaining notes are on the crystal's structure and ground state.", "The magnetic order is undecided, since the lowest states are too close to rank with confidence.", "The gap depends on the order: in r²SCAN+U+rVV10 and on the same k-points, another state, with opposed spins and no net moment, has a gap that is 0.09 eV wider."], "on_the_method": {"known_error": "We have no test on magnets or on bands as narrow as its holes', whose masses depend strongly on the functional and the U, and whose real carriers often hop as small polarons."}}, "run_times": {"this_property": ["r²SCAN+U+rVV10 single point with band energies, 5 runs (10 atoms, 200 k-points, spin-polarised): from 24 s (bands at 40 k-points) to 40 s (bands at 275 k-points) on 16 vCPUs (Intel Xeon), summing to 2.9 min.", "BoltzTraP2, band interpolation and Boltzmann transport (10 atoms, 10 bands, 478 irreducible k-points): 7 s on 4 vCPUs (Intel Xeon).", "Together these used 47 vCPU-minutes."]}}